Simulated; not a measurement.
{"formula": "CaSO3", "space_group": "Ama2", "property": "electric field gradients and quadrupole couplings", "method": {"name": "r²SCAN", "program": "dft", "known_error": "In our tests on 74 crystals, 83 quadrupole couplings of various elements lay typically 10% from the measured ones, and within 25% four times in five, though small ones can be far off."}, "notes": ["The gradients are for atoms at rest. Vzz is the tensor's principal value of largest size. A coupling is the size of eQVzz/h, for the isotope's tabulated quadrupole moment Q (Stone, IAEA, INDC(NDS)-0833, 2021). A site's number counts its element's sites in the structure's order.", "The remaining notes are on the crystal's structure and ground state.", "The gap in r²SCAN is typically 20 to 30% too narrow, by our tests."], "structure": {"cell": {"a": 8.321, "b": 7.001, "c": 4.793}, "sites": [["Ca", "4a", 0, 0, 0], ["S", "4b", 0.25, 0.0731, 0.4666], ["O", "4b", 0.25, 0.0747, 0.7865], ["O", "8c", 0.1008, 0.1893, 0.3868]], "relaxed_in": "r²SCAN", "starting_structure": "a calculated one from the Alexandria database"}, "values": {"sites": {"Ca": {"Vzz_1e21_V_per_m2": 2.24, "asymmetry": 0.74, "isotope": "43Ca", "quadrupole_coupling_size_MHz": 2.21, "highest_NQR_line_MHz": 0.446}, "S": {"Vzz_1e21_V_per_m2": -20.6, "asymmetry": 0.01, "isotope": "33S", "quadrupole_coupling_size_MHz": 34.6, "highest_NQR_line_MHz": 17.3}, "O1": {"Vzz_1e21_V_per_m2": 12.9, "asymmetry": 0.23, "Vzz_axis": "along c (towards a neighbouring S)", "isotope": "17O", "quadrupole_coupling_size_MHz": 7.98, "highest_NQR_line_MHz": 2.37}, "O2": {"Vzz_1e21_V_per_m2": 12.0, "asymmetry": 0.02, "Vzz_axis": "towards a neighbouring S", "isotope": "17O", "quadrupole_coupling_size_MHz": 7.45, "highest_NQR_line_MHz": 2.24}}}, "ground_state": {"method": "r²SCAN", "program": "dft", "energy_above_hull_meV_per_atom": 142, "magnetic_order": "none"}, "notes_on_the_results": {"notes": ["By Löwdin's projections, O1's p orbital along the axis of Vzz holds 1.43 electrons, and the two across it 1.78 each on average; O2's p orbital along the axis of Vzz holds 1.44 electrons, and the two across it 1.78 each on average. These counts move charge from anions to cations, so they compare only between sites with like neighbours, and to about 0.03 electron. In our tests such counts followed large changes of a gradient, but not always those of about 10%.", "The remaining notes are on the crystal's structure and ground state.", "Another structure of this formula, one built by analogy with a form of CaSeO₃, in space group P2_1/c, lies 57 meV per atom below the crystal."]}, "run_times": {"this_property": ["r²SCAN single point with electric field gradients (10 atoms, 288 k-points): 25 s on 4 vCPUs (Intel Xeon).", "r²SCAN single point (10 atoms, 288 k-points): 27 s on 4 vCPUs (Intel Xeon).", "Together these used 3.5 vCPU-minutes."]}}